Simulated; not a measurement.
{"formula": "BaPr2Sc2O7", "space_group": "P4_2/mnm", "property": "point defect", "of": {"defect": "F on O's site", "site": ["O", "8j", 0.3087, 0.3087, 0.2918]}, "method": {"name": "HSE06 supercell at one k-point, with the atoms held where r²SCAN left them after a search in PBEsol, and corrected for its size", "program": "VASP 6.6.1, with our DFT code for the band gap and the permittivities, and pydefect 0.10.1 for the correction"}, "notes": ["Charges from +1 to −1 were calculated, in a supercell of 192 atoms whose images lie 11.6 Å apart. There, at one mean-value k-point, away from Γ, VASP relaxed 13 defect structures with PBEsol, and then, with r²SCAN, the best at each charge that the defect held. A relaxation stops, often at its first step in the second functional, once it is predicted to gain under 4 meV more in the first or 8 meV in the second, and that gain is counted. One that runs out of steps may have up to 50 meV left. The size correction (after Kumagai and Oba) uses a static permittivity of 21. Of three sites it is on the one that is lowest at a charge of +1, by 0.15 and 0.29 eV in PBEsol. Its other charges were started only there, and on another site its levels may differ. Of the five sites that O has, only three were calculated.", "The remaining notes are on the crystal's structure and ground state.", "Pr is calculated as trivalent, with its 4f electrons held in the core, so their moment and levels are left out. Its PAW file is pslibrary's, regenerated with an added f projector that was set by agreement with VASP.", "Pr's filled 4f level can really lie above the anions' bands, and narrow the gap greatly.", "The gap in r²SCAN is usually too narrow, unless a real 4f level lies inside it."], "caution": "Some of these results are doubtful; see the notes after them.", "structure": {"cell": {"a": 5.812, "c": 20.51}, "sites": [["Ba", "4f", 0.2408, 0.2408, 0], ["Pr", "8j", 0.2278, 0.2278, 0.1836], ["Sc", "8j", 0.2436, 0.2436, 0.3996], ["O", "4e", 0, 0, 0.0939], ["O", "4e", 0, 0, 0.3736], ["O", "4g", 0.283, 0.717, 0], ["O", "8h", 0, 0.5, 0.1116], ["O", "8j", 0.3087, 0.3087, 0.2918]], "relaxed_in": "r²SCAN", "starting_structure": "a calculated one from the Materials Project"}, "values": {"host_band_gap_eV": 5.18, "stable_charges": null, "transition_levels": [{"charges": "+1/-1", "above_valence_band_eV": null, "below_conduction_band_eV": null}]}, "ground_state": {"method": "r²SCAN", "program": "our DFT code", "energy_above_hull_meV_per_atom": 0, "magnetic_order_without_4f_moments": "none"}, "notes_on_the_results": {"notes": ["VASP then ran HSE06 on two of the defect's structures and on the perfect cell, with the atoms held. Those are the states that were stable in r²SCAN or might become so, and the hybrid hasn't tested any other charge. The valence-band top is the perfect cell's highest level, moved by r²SCAN's step from its k-point to the true top, and the gap of 5.2 eV is HSE06's by our DFT code. The 4f electrons of Pr are held in the core, so any band edge, level or trapping that they would bring is left out.", "As the Fermi level rises through the gap, the defect's charge seems to go from +1 to −1. (+1/−1) isn't settled: at a charge of 0, the search for a trapped electron found only one that has at most a quarter of its orbital on any one atom, and whose depth this method can't give. Such a carrier can still be a small polaron that one atom shares with its neighbours. By r²SCAN or r²SCAN+rVV10, with the self-interaction taken out, most that we examined had over two thirds of their orbital on seven atoms. Whatever that state's energy, the charges +1 and −1 cross 4.77 eV above the valence-band top and 0.40 eV below the conduction-band bottom, so the donor level is at least that deep. The charge of −1 may not be stable at all, since the state at a charge of 0 may lie lower.", "Counting from the valence-band top, the study from r²SCAN's energies, in the same gap, has (+1/−1) unsettled at 4.70 eV.", "At a charge of +1, it has 3 Pr at 2.39 to 2.59 Å, 1 Sc at 2.44 Å and 3 O at 2.78 to 2.85 Å, where O had 1 Sc at 2.27 Å, 3 Pr at 2.32 to 2.50 Å and 3 O at 2.82 to 2.89 Å. At a charge of −1, it has 4 Pr at 2.40 to 2.51 Å and 5 O at 2.57 to 2.81 Å, where O had 1 Sc at 2.27 Å, 3 Pr at 2.32 to 2.50 Å and 1 O at 2.89 Å (of which 1 Pr is now 4.60 Å away and 1 Sc is now 3.65 Å away), and lies 2.2 Å off the site.", "At a charge of −1 the extra electrons spread widely from each of the search's usual starting structures that settled in PBEsol, whose conduction band lies too low. So four distorted starting structures were relaxed again at a k-point where that band lies 0.50 eV higher. The lowest structure that kept those electrons localised was relaxed in r²SCAN at the usual k-point, and kept them there too.", "At a charge of −1 it has moved so far that it is really an interstitial beside a vacancy. Only the nearest neighbours are listed, so longer bonds may be left out.", "HSE06 often makes so wide a gap too narrow, by a few tenths of an eV or, in the widest, by over 2 eV, so levels may lie further from one edge or both than is given, and one just inside the true gap may be missed."], "on_the_method": {"known_error": "Twenty donors' levels were 0.13 eV from measured ones on average, but the eight deeper than 0.1 eV were 0.3 off and the worst 1.2."}}, "run_times": {"this_property": ["Our DFT code, r²SCAN single point (48 atoms, 16 k-points): 26 s on 4 vCPUs (AMD EPYC).", "Our DFT code, HSE06 single point with band energies (48 atoms, 16 k-points, bands at 1 k-point): 3.0 min on 32 vCPUs (Intel Xeon).", "Our DFT code, r²SCAN single point with band energies (48 atoms, 36 k-points, bands at 4 k-points): 16 s on 16 vCPUs (AMD EPYC).", "Our DFT code, r²SCAN DFPT Γ-point phonons, permittivity and Born charges with their ground state (48 atoms, 16 k-points, 16-point k-mesh for the field's response in a reduced basis): 40 min on 16 vCPUs (AMD EPYC).", "pydefect, finite-size charge corrections, 22 runs: 2 to 10 s each on 4 vCPUs, summing to 74 s.", "Its runs, timed or not, include those on the perfect crystal, and the semilocal search for the defect's structures."]}}